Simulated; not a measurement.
{"formula": "ScPS4", "space_group": "P-1", "property": "band gap under pressure", "method": {"name": "r²SCAN+rVV10, from cells of slightly less and more volume with the shape and atoms relaxed, at 0 K", "program": "dft", "known_error": "In our tests of r²SCAN on nine mostly stiff crystals without moments, the gap's dE/d ln V was on average 1.0 eV from the measured one and its dE/dP 7 meV per GPa, though a soft crystal's error per GPa can be many times that."}, "notes": ["Its molecules, chains or layers are only weakly bound to one another, so the modulus, and any slope per GPa, is rough.", "The remaining notes are on the crystal's structure and ground state.", "The gap in r²SCAN+rVV10 is typically 20 to 30% too narrow, by our tests."], "values": {"gap_slope_with_pressure_meV_per_GPa": -81.6, "gap_slope_with_log_volume_eV": 1.68, "least_direct_gap_slope_with_log_volume_eV": 1.72, "hydrostatic_bulk_modulus_GPa": 20.6}, "structure": {"cell": {"a": 6.199, "b": 6.452, "c": 6.679, "alpha": 85.72, "beta": 88.61, "gamma": 81.59}, "sites": [["Sc", "2i", 0.2056, 0.1967, 0.0648], ["P", "2i", 0.3095, 0.7653, 0.8086], ["S", "2i", 0.0835, 0.0285, 0.7451], ["S", "2i", 0.1161, 0.5366, 0.7827], ["S", "2i", 0.4031, 0.7817, 0.0998], ["S", "2i", 0.423, 0.2612, 0.3677]], "relaxed_in": "r²SCAN+rVV10", "starting_structure": "a calculated one from the Materials Project"}, "ground_state": {"method": "r²SCAN+rVV10", "program": "dft", "energy_above_hull_meV_per_atom": 0, "band_gap_eV": 1.99, "magnetic_order": "none"}, "notes_on_the_results": {"notes": ["With 2% less and more volume (steps of 0.02 in ln V), and the shape and atoms relaxed, the pressure changes by +0.45 and −0.37 GPa, which is a bulk modulus of 20.6 GPa. Each 1% of volume changes a by 0.15%, b by 0.22% and c by 0.63%, and the angles too.", "The r²SCAN+rVV10 gap changes by −35 meV when squeezed and by +33 meV when stretched, so dE/d ln V is 1.68 eV and dE/dP is −81.6 meV per GPa.", "The least direct gap changes by −36 meV when squeezed and by +33 meV when stretched, so its dE/d ln V is 1.72 eV and its dE/dP is −83.5 meV per GPa."]}, "run_times": {"this_property": ["r²SCAN+rVV10 relaxation in a fixed cell, 11 runs (12 atoms, 150 k-points): from 20 s (3 steps) to 1.9 min (8 steps) on 16 vCPUs, summing to 10 min.", "r²SCAN+rVV10 single point with band energies, 3 runs (12 atoms, 36 k-points): from 10 s (bands at 71 k-points) to 12 s (bands at 98 k-points) on 16 vCPUs, summing to 33 s.", "Together these used 2.9 vCPU-hours."]}}